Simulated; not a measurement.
{"formula": "Tl2U3O8(IO3)4", "space_group": "P-1", "property": "refractive index and optical absorption", "method": {"name": "r²SCAN with spin–orbit coupling, by independent particles, with the shift that would give HSE06's gap without the coupling, and without excitons, local fields or phonons", "program": "dft", "known_error": "In our tests it missed 15 measured gaps of compounds of Tl, Pb or Bi by 0.4 eV on average, mostly too low, and eight refractive indices were 4% too high."}, "notes": ["Each transition is smeared by 0.1 eV, which limits how well an onset is placed.", "In our tests on five halides of Tl or Pb, HSE06's gap with the coupling was 0.4 to 1.0 eV narrower than the measured one.", "The remaining notes are on the crystal's structure and ground state.", "Where empty 5f levels set the gap, that in r²SCAN can be far narrower than a hybrid functional's, and we haven't tested it against measurement.", "With spin–orbit coupling a gap in r²SCAN is usually too narrow, so it needn't be nearer the real one than the gap without."], "structure": {"cell": {"a": 7.073, "b": 8.039, "c": 9.109, "alpha": 91.47, "beta": 105.33, "gamma": 91.61}, "sites": [["Tl", "2i", 0.2485, 0.5918, 0.8409], ["U", "1a", 0, 0, 0], ["U", "2i", 0.4482, 0.0784, 0.8049], ["I", "2i", 0.1248, 0.7996, 0.3798], ["I", "2i", 0.293, 0.3495, 0.4366], ["O", "2i", 0.0437, 0.287, 0.4403], ["O", "2i", 0.0517, 0.2097, 0.0769], ["O", "2i", 0.0898, 0.5997, 0.2836], ["O", "2i", 0.1053, 0.1032, 0.7086], ["O", "2i", 0.2291, 0.9078, 0.2383], ["O", "2i", 0.3093, 0.9862, 0.986], ["O", "2i", 0.3489, 0.5224, 0.5741], ["O", "2i", 0.4253, 0.1874, 0.5549], ["O", "2i", 0.4266, 0.8683, 0.7246], ["O", "2i", 0.4647, 0.2917, 0.876]], "relaxed_in": "r²SCAN", "starting_structure": "a measured one from the Crystallography Open Database"}, "values": {"refractive_index_at_long_wavelengths": 1.99, "electronic_permittivity": 3.95, "refractive_index_at_589_nm": 2.04, "refractive_index_at_589_nm_by_polarisation": {"perpendicular to the ab plane": 1.95, "at 28° from a": 2.08, "at 30° from b": 2.1}, "birefringence_at_long_wavelengths": 0.152, "birefringence_at_589_nm": 0.154, "abbe_number": 23, "onset_of_direct_absorption_at_1_per_μm_eV": 3.39, "onset_above_band_gap_eV": 0.1, "onset_of_direct_absorption_at_10_per_μm_eV": 4.19, "direct_absorption_at_589_nm_per_μm": 0, "efficiency_of_an_ideal_solar_cell_0.5_μm_thick_by_direct_absorption_percent": 1.7}, "ground_state": {"method": "r²SCAN", "program": "dft", "energy_above_hull_meV_per_atom": 0, "magnetic_order": "none"}, "notes_on_the_results": {"notes": ["Every transition is moved up by 1.51 eV, which without the coupling would make the least direct gap 3.68 eV, as in HSE06. The coupling narrows r²SCAN's least direct gap by 0.39 eV, to 1.79 eV, which the shift makes 3.30 eV. It narrows r²SCAN's band gap by 0.38 eV, and the same change turns the 3.68 eV in HSE06 into 3.30 eV.", "Some polarisation reaches 1 per μm at 3.33 eV, and at 3.98 eV all of them do, a spread of 0.65 eV. The first polarisation lies at 6° from a and the last at 31° from b, 89° apart.", "Up to 10 eV, the mean ε₂, smoothed by 0.1 eV, has peaks of 4.0 at 6.6 eV and 4.2 at 8.7 eV.", "Without the coupling, by the same functional and shift, absorption would reach 1 per μm at 3.70 eV, which is 0.02 eV above its band gap of 3.68 eV; the spread between polarisations would be 0.57 eV; the index at 589 nm would be 2.04; the Abbe number would be 24.6; a film's efficiency would be 0.5%.", "Local fields, which are strong in a molecule or a molecular ion, would lower the index most along its bonds, and can halve the birefringence. With an empty 5f shell, the real absorption can begin far under HSE06's gap. UO₃'s begins about 1 eV under it (Wei et al., Chem. Sci. 16, 6744, 2025), and uranyl salts absorb from 2.5 eV (Skrodzki et al., Sci. Rep. 8, 11629, 2018), though our HSE06 gives UO₂F₂ a gap of 5.0 eV. r²SCAN misplaces the f levels of uranium, so the transitions from or to them are unreliable.", "A uranyl group also absorbs light from about 2.5 eV (Skrodzki et al., 2018, Sci. Rep. 8, 11629), by an excitation within the group, which a band gap leaves out."]}, "run_times": {"this_property": ["r²SCAN single point, 2 runs (29 atoms): 18 s (24 k-points) and 55 s (90 k-points) on 16 vCPUs (AMD EPYC).", "HSE06 single point with band energies (29 atoms, 24 k-points, bands at 6 k-points): 5.9 min on 32 vCPUs (AMD EPYC).", "r²SCAN+SOC single point with band energies (29 atoms, 24 k-points, with a search for the band edges over many further k-points): 58 min on 16 vCPUs (AMD EPYC).", "r²SCAN+SOC single point with independent-particle optics (29 atoms, 24 k-points, 192-point k-mesh for the optics, 272 empty bands): 52 min on 32 vCPUs (AMD EPYC).", "r²SCAN single point with independent-particle optics, 2 runs (29 atoms, 136 empty bands): 3.5 min (24 k-points, 192-point k-mesh for the optics) and 9.9 min (36 k-points, k·p interpolation between the k-points) on 16 vCPUs (AMD EPYC).", "Together these used 50 vCPU-hours."]}}